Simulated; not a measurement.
{"formula": "Pb3O4", "space_group": "P4_2/mbc", "property": "electric field gradients and quadrupole couplings", "method": {"name": "r²SCAN", "program": "dft", "known_error": "In our tests on 74 crystals, 83 quadrupole couplings of various elements lay typically 10% from the measured ones, and within 25% four times in five, though small ones can be far off."}, "notes": ["The gradients are for atoms at rest. Vzz is the tensor's principal value of largest size. A coupling is the size of eQVzz/h, for the isotope's tabulated quadrupole moment Q (Stone, IAEA, INDC(NDS)-0833, 2021). A site's number counts its element's sites in the structure's order.", "Spin–orbit coupling is left out, which can move the gradients at and beside Pb. In our tests it moved some heavy elements' by next to nothing, and Bi's in Bi₂Se₃ by over half.", "We haven't compared a gradient at Pb1 and Pb2 with measurement, so the known error doesn't cover it.", "The remaining notes are on the crystal's structure and ground state.", "The gap in r²SCAN is typically 20 to 30% too narrow, by our tests."], "structure": {"cell": {"a": 8.904, "c": 6.628}, "sites": [["Pb", "4d", 0, 0.5, 0.25], ["Pb", "8h", 0.1453, 0.1642, 0], ["O", "8g", 0.329, 0.829, 0.25], ["O", "8h", 0.0946, 0.6341, 0]], "relaxed_in": "r²SCAN", "starting_structure": "a measured one from the Crystallography Open Database"}, "values": {"sites": {"Pb1": {"Vzz_1e21_V_per_m2": 14.7, "asymmetry": 0.44}, "Pb2": {"Vzz_1e21_V_per_m2": -29.5, "asymmetry": 0.54}, "O1": {"Vzz_1e21_V_per_m2": -8.44, "asymmetry": 0.47, "Vzz_axis": "at 90° to its shortest bond (to Pb)", "isotope": "17O", "quadrupole_coupling_size_MHz": 5.22, "highest_NQR_line_MHz": 1.51}, "O2": {"Vzz_1e21_V_per_m2": -5.87, "asymmetry": 0.53, "Vzz_axis": "at right angles to c", "isotope": "17O", "quadrupole_coupling_size_MHz": 3.63, "highest_NQR_line_MHz": 1.04}}}, "ground_state": {"method": "r²SCAN", "program": "dft", "energy_above_hull_meV_per_atom": 0, "magnetic_order": "none"}, "notes_on_the_results": {"notes": ["By Löwdin's projections, O1's p orbital along the axis of Vzz holds 1.84 electrons, and the two across it 1.57 each on average; O2's p orbital along the axis of Vzz holds 1.76 electrons, and the two across it 1.60 each on average. These counts move charge from anions to cations, so they compare only between sites with like neighbours, and to about 0.03 electron. They can explain a change of tens of percent in a gradient, but no smaller one."]}, "run_times": {"this_property": ["r²SCAN single point with electric field gradients (28 atoms, 72 k-points): 40 s on 4 vCPUs (AMD EPYC).", "r²SCAN single point (28 atoms, 72 k-points): 25 s on 4 vCPUs (AMD EPYC).", "Together these used 4.3 vCPU-minutes."]}}